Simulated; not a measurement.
{"material": "amorphous SiO₂/largely crystalline HfO₂ with an oxide layer of 50% Mg and 50% Y", "family": "dipole layers between amorphous silica and largely crystalline hafnia", "design": {"dopant": "Mg", "codopant": "Y", "share": 50}, "added_cations_1e14_per_cm2": {"Mg": 3.63, "Y": 3.63}, "method": "Learned potentials made this structure. NEP89 quenched the two films, and PET-MAD relaxed them, and then, with every mass set to 25 u, melted the middle of the stack at 5000 K, held it at 3200 K for 4.5 ps, cooled it to 1400 K in 9 ps and then to 100 K, and relaxed it. r²SCAN at 500 eV (PAW, Γ point, dipole correction) then relaxed it for up to 12 steps, towards 0.12 eV/Å. Atoms tagged 0 stayed where the potentials put them, and those tagged 2 moved as one body. The undoped stacks' and crystalline oxides' values were calculated beforehand in the DFT code, with the same PAW files. A threshold shift is the vacuum step of a blank, which is the same stack with a layer of HfO₂, less this stack's.", "check_against_measurements": "This method missed its check: for six elements, differences between mean shifts were 0.32 V off, where 0.25 was allowed and predicting no change gives 0.44. That supports a large change's direction, and not its size. The other quantities are unchecked. Measured with Y alone, in other stacks: −0.14 V for 0.1 nm of its oxide, and −0.22 V for 0.7 nm (Zheng et al., IEEE Transactions on Electron Devices, 2022).", "limits": "There is no silicon channel, gate metal or fixed charge, and the layer was put at the interface by hand. The potentials have no explicit long-range electrostatics. PET-MAD's energies favour large dipoles more than r²SCAN's do, so it probably exaggerates differences between layers. The slab's free faces can set its gap. The melt's height is fixed by an assumed volume for each oxide, which the added thickness mostly repeats.", "note": "This is one small glass. Its step scatters from glass to glass by 0.6 to 1.2 V, depending on the layer, so only the mean of many is a prediction. A state's shares are as the DFT code divides it among the atoms, and another division would give other shares.", "zero_of_the_shifts": "The blank only adds HfO₂ to HfO₂, which should shift nothing, yet its vacuum step lies 0.26 ± 0.05 V from that of the stack with no layer, for an unknown cause. So the zero of these shifts is unsure by about that much, and those from the blank were mostly more negative than the measured ones.", "threshold_shift_of_all_cells_V": {"mean": -0.422, "standard_error": 0.072, "cells": 128, "mean_from_the_stack_with_no_layer": -0.158}, "r2SCAN": {"vacuum_step_hafnia_less_silica_eV": -1.401, "slab_gap_eV": 3.795, "highest_filled_state_shares": {"O": 0.94, "Si": 0.02, "Hf": 0.0, "Y": 0.03, "Mg": 0.0}, "lowest_empty_state_shares": {"O": 0.4, "Si": 0.0, "Hf": 0.6, "Y": 0.0, "Mg": 0.0}, "threshold_shift_V": -0.124, "largest_force_left_eV_per_angstrom": 0.098, "dopants": {"Mg": {"effective_coordination_number": 4.47, "oxygen_bond_angstrom": 2.039, "share_of_its_oxygens_on_Si": 0.19, "share_of_its_oxygens_on_Hf": 0.81}, "Y": {"effective_coordination_number": 4.89, "oxygen_bond_angstrom": 2.224, "share_of_its_oxygens_on_Si": 0.42, "share_of_its_oxygens_on_Hf": 0.74}}, "Si_O_Si_bridges": 41, "oxygens_on_one_Si": 14, "O_O_bonds": 0}, "structure_from_the_learned_potentials": {"cell_angstrom": [10.5, 10.5, 29.0], "elements": "O Si Si O O O Si O O O O Si O Si Si O Si Si O O O Si Si O O O O O O O O O Si O O O Si Si O O O Si O O O O Si O Si O Si O O O O Si O O Si Si O O Si Si O O Si O Si O O O Hf O O Hf O O Hf O O O Hf Hf Hf O O Hf O O Hf O O Hf O O O Hf O O O O O O Hf Hf O O O O O O O O O O O Hf Hf O O O O O O Hf Hf O O Hf O O Hf Hf Hf O O O O Hf O Hf Hf Hf Y O O O Y Mg Y Mg O O O O O Mg O O Mg Y", "tags": "110111100111101011111011101101111001010000000011000001100111110010010000122122112221122122111222111111122111211212221221112122122211222221111221111111111111111111", "positions_angstrom": [[1.55, 2.564, 9.805], [2.015, 8.291, 9.608], [0.545, 3.571, 9.085], [0.562, 2.652, 12.227], [10.433, 4.556, 10.205], [7.541, 2.354, 12.274], [4.007, 9.837, 14.23], [4.433, 6.752, 5.498], [5.133, 9.379, 5.994], [9.112, 0.998, 13.904], [4.86, 5.531, 9.722], [9.484, 5.536, 11.032], [9.078, 1.052, 17.88], [8.955, 9.348, 7.135], [7.176, 8.822, 11.636], [5.259, 4.156, 5.554], [3.795, 7.396, 18.496], [10.249, 8.265, 11.782], [2.504, 10.041, 14.914], [4.806, 0.648, 10.675], [8.527, 4.743, 12.04], [8.358, 6.497, 8.388], [3.509, 10.313, 11.25], [4.8, 0.752, 14.448], [3.187, 3.068, 12.017], [4.256, 7.725, 7.936], [8.737, 6.463, 9.93], [10.204, 6.655, 11.94], [6.817, 6.023, 8.312], [7.319, 10.232, 12.453], [10.451, 8.923, 13.181], [8.788, 8.899, 10.861], [5.888, 10.474, 9.688], [9.848, 2.943, 8.111], [9.446, 10.3, 8.349], [3.852, 9.521, 12.615], [4.066, 5.213, 5.932], [1.89, 2.329, 11.417], [5.896, 3.523, 7.964], [5.955, 1.586, 6.039], [10.474, 4.151, 5.822], [6.244, 3.152, 6.419], [1.408, 8.662, 8.172], [2.59, 8.597, 5.931], [10.284, 9.016, 6.209], [8.441, 7.936, 7.709], [7.136, 3.902, 11.937], [9.429, 0.797, 11.151], [6.064, 0.06, 6.653], [7.864, 3.404, 6.232], [1.165, 8.214, 6.639], [2.559, 4.74, 5.485], [1.379, 4.453, 7.988], [7.4, 0.575, 9.702], [2.222, 0.722, 11.475], [1.242, 4.994, 6.436], [0.971, 6.608, 6.468], [2.535, 6.744, 9.562], [8.377, 0.985, 12.45], [8.874, 10.445, 9.892], [6.196, 8.978, 10.328], [6.806, 4.033, 10.331], [9.262, 3.897, 6.896], [3.867, 6.323, 8.725], [3.228, 9.236, 10.066], [5.434, 0.229, 8.152], [4.122, 8.143, 6.337], [0.814, 8.583, 10.63], [6.134, 4.733, 9.026], [9.126, 5.378, 7.538], [7.634, 10.082, 6.495], [3.843, 5.244, 7.531], [7.668, 4.117, 16.115], [5.602, 7.751, 21.699], [5.601, 10.474, 21.505], [9.09, 0.352, 15.906], [9.102, 7.75, 21.697], [7.354, 5.264, 23.46], [7.237, 7.702, 17.393], [0.216, 1.702, 15.999], [9.104, 10.474, 21.506], [0.351, 2.823, 23.51], [9.102, 3.971, 23.087], [9.044, 5.137, 19.333], [0.392, 7.69, 17.628], [3.851, 5.265, 23.46], [9.1, 2.5, 21.697], [2.357, 5.228, 15.904], [3.851, 8.073, 23.512], [7.351, 2.823, 23.515], [9.046, 10.302, 19.464], [0.274, 1.134, 19.813], [8.902, 4.374, 14.762], [9.103, 9.22, 23.089], [0.352, 8.072, 23.512], [0.353, 0.015, 23.463], [1.868, 3.742, 14.664], [2.068, 4.974, 19.308], [6.913, 7.568, 12.53], [5.867, 3.732, 17.712], [7.351, 6.394, 19.789], [6.969, 6.156, 15.972], [7.341, 1.075, 19.91], [0.351, 5.265, 23.46], [2.102, 3.97, 23.087], [0.306, 2.42, 18.111], [3.729, 6.493, 19.915], [4.81, 8.558, 14.832], [7.352, 0.013, 23.462], [3.987, 1.079, 19.818], [5.582, 0.971, 17.771], [9.104, 5.224, 21.503], [3.869, 3.901, 19.409], [2.103, 10.473, 21.505], [5.602, 5.225, 21.504], [5.602, 2.5, 21.7], [7.47, 9.485, 16.261], [5.602, 3.971, 23.087], [7.351, 6.636, 21.987], [3.057, 5.998, 17.714], [1.588, 4.001, 17.501], [0.049, 9.097, 19.053], [2.102, 2.499, 21.698], [10.313, 9.243, 16.303], [3.852, 2.824, 23.513], [3.852, 1.384, 21.988], [5.751, 5.052, 19.342], [7.352, 8.072, 23.514], [2.101, 5.224, 21.504], [2.102, 9.22, 23.088], [9.004, 6.777, 17.769], [7.373, 9.13, 18.958], [0.351, 6.635, 21.986], [5.603, 9.221, 23.089], [0.35, 1.384, 21.987], [2.102, 7.751, 21.696], [3.852, 0.014, 23.464], [5.392, 6.923, 18.027], [0.485, 6.383, 19.481], [4.126, 2.428, 18.006], [4.323, 8.918, 19.106], [7.351, 1.385, 21.989], [3.851, 6.636, 21.986], [5.67, 10.324, 19.442], [2.159, 10.157, 19.296], [7.413, 3.921, 19.686], [7.498, 2.022, 16.007], [4.012, 5.406, 14.803], [5.736, 6.667, 14.176], [6.096, 0.559, 15.887], [4.105, 3.298, 13.888], [7.373, 2.35, 18.35], [1.172, 6.871, 15.829], [3.756, 2.611, 16.096], [2.342, 8.238, 18.096], [8.969, 3.824, 17.639], [6.037, 4.39, 13.036], [2.215, 1.317, 15.845], [2.157, 1.367, 17.875], [0.251, 3.837, 19.601], [1.012, 8.692, 14.774], [10.4, 3.031, 14.134]]}, "structure_after_r2SCAN": {"cell_angstrom": [10.5, 10.5, 29.0], "elements": "O Si Si O O O Si O O O O Si O Si Si O Si Si O O O Si Si O O O O O O O O O Si O O O Si Si O O O Si O O O O Si O Si O Si O O O O Si O O Si Si O O Si Si O O Si O Si O O O Hf O O Hf O O Hf O O O Hf Hf Hf O O Hf O O Hf O O Hf O O O Hf O O O O O O Hf Hf O O O O O O O O O O O Hf Hf O O O O O O Hf Hf O O Hf O O Hf Hf Hf O O O O Hf O Hf Hf Hf Y O O O Y Mg Y Mg O O O O O Mg O O Mg Y", "tags": "110111100111101011111011101101111001010000000011000001100111110010010000122122112221122122111222111111122111211212221221112122122211222221111221111111111111111111", "positions_angstrom": [[1.542, 2.526, 9.749], [2.072, 8.338, 9.594], [0.545, 3.571, 9.085], [0.675, 2.716, 12.184], [10.521, 4.625, 10.186], [7.534, 2.434, 12.185], [4.112, 10.202, 14.146], [4.433, 6.752, 5.498], [5.133, 9.379, 5.994], [9.25, 1.294, 13.756], [4.853, 5.517, 9.715], [9.567, 5.608, 11.003], [9.186, 1.667, 17.64], [8.955, 9.348, 7.135], [7.276, 8.951, 11.595], [5.259, 4.156, 5.554], [3.898, 8.03, 18.209], [10.278, 8.366, 11.719], [2.588, 10.457, 14.73], [4.857, 0.744, 10.641], [8.684, 4.726, 12.013], [8.358, 6.497, 8.388], [3.588, 10.379, 11.212], [4.896, 1.118, 14.218], [3.261, 3.192, 11.835], [4.256, 7.725, 7.936], [8.755, 6.495, 9.926], [10.258, 6.754, 11.902], [6.817, 6.023, 8.312], [7.449, 10.356, 12.406], [10.388, 9.122, 13.071], [8.843, 9.001, 10.781], [5.934, 10.554, 9.67], [9.848, 2.943, 8.111], [9.446, 10.3, 8.349], [3.984, 9.62, 12.59], [4.066, 5.213, 5.932], [1.971, 2.377, 11.345], [5.896, 3.523, 7.964], [5.955, 1.586, 6.039], [10.474, 4.151, 5.822], [6.244, 3.152, 6.419], [1.408, 8.662, 8.172], [2.59, 8.597, 5.931], [10.284, 9.016, 6.209], [8.441, 7.936, 7.709], [7.221, 4.0, 11.914], [9.492, 0.938, 11.045], [6.064, 0.06, 6.653], [7.864, 3.404, 6.232], [1.165, 8.214, 6.639], [2.559, 4.74, 5.485], [1.379, 4.453, 7.988], [7.43, 0.683, 9.651], [2.307, 0.78, 11.473], [1.242, 4.994, 6.436], [0.971, 6.608, 6.468], [2.564, 6.78, 9.584], [8.47, 1.14, 12.355], [8.898, 10.541, 9.85], [6.26, 9.074, 10.32], [6.876, 4.122, 10.32], [9.262, 3.897, 6.896], [3.867, 6.323, 8.725], [3.289, 9.287, 10.046], [5.434, 0.229, 8.152], [4.122, 8.143, 6.337], [0.889, 8.664, 10.622], [6.134, 4.733, 9.026], [9.126, 5.378, 7.538], [7.634, 10.082, 6.495], [3.843, 5.244, 7.531], [7.788, 4.687, 15.831], [5.722, 8.427, 21.41], [5.721, 11.15, 21.217], [9.203, 0.842, 15.734], [9.222, 8.426, 21.409], [7.474, 5.94, 23.171], [7.367, 8.252, 17.266], [0.335, 2.261, 15.772], [9.224, 11.15, 21.217], [0.471, 3.5, 23.221], [9.222, 4.647, 22.798], [9.165, 5.742, 19.047], [0.53, 8.274, 17.421], [3.971, 5.941, 23.172], [9.22, 3.176, 21.409], [2.401, 5.779, 15.65], [3.971, 8.749, 23.224], [7.472, 3.499, 23.227], [9.163, 10.925, 19.209], [0.386, 1.779, 19.549], [9.132, 5.031, 14.624], [9.223, 9.896, 22.8], [0.472, 8.748, 23.223], [0.473, 0.691, 23.174], [1.884, 4.36, 14.361], [2.203, 5.6, 19.05], [7.06, 7.688, 12.481], [5.937, 4.327, 17.442], [7.444, 7.066, 19.426], [7.084, 6.689, 15.841], [7.454, 1.732, 19.631], [0.471, 5.941, 23.172], [2.223, 4.646, 22.798], [0.418, 3.017, 17.849], [3.83, 7.137, 19.634], [4.916, 9.015, 14.914], [7.472, 0.689, 23.174], [4.109, 1.736, 19.532], [5.692, 1.588, 17.494], [9.224, 5.9, 21.214], [3.981, 4.522, 19.155], [2.223, 11.149, 21.217], [5.723, 5.901, 21.216], [5.723, 3.176, 21.411], [7.602, 10.041, 16.102], [5.723, 4.647, 22.798], [7.472, 7.312, 21.698], [3.144, 6.618, 17.444], [1.785, 4.545, 17.253], [0.171, 9.729, 18.805], [2.223, 3.175, 21.409], [10.458, 9.808, 16.104], [3.972, 3.5, 23.224], [3.972, 2.06, 21.7], [5.831, 5.671, 19.049], [7.473, 8.748, 23.226], [2.221, 5.9, 21.215], [2.222, 9.896, 22.799], [9.163, 7.348, 17.532], [7.491, 9.765, 18.749], [0.471, 7.311, 21.697], [5.723, 9.897, 22.8], [0.471, 2.06, 21.699], [2.222, 8.427, 21.407], [3.972, 0.69, 23.175], [5.47, 7.53, 17.753], [0.627, 7.03, 19.251], [4.212, 3.028, 17.732], [4.448, 9.549, 18.836], [7.471, 2.061, 21.7], [3.972, 7.312, 21.698], [5.789, 10.961, 19.165], [2.283, 10.762, 19.043], [7.505, 4.584, 19.416], [7.624, 2.608, 15.722], [4.088, 5.866, 14.595], [5.756, 7.176, 14.162], [6.217, 1.14, 15.63], [4.121, 3.746, 13.676], [7.48, 2.98, 18.076], [1.245, 7.422, 15.614], [3.819, 3.049, 15.798], [2.471, 8.876, 17.81], [9.068, 4.393, 17.396], [6.189, 4.554, 13.029], [2.291, 1.719, 15.638], [2.257, 1.924, 17.627], [0.376, 4.482, 19.312], [1.072, 9.16, 14.564], [10.452, 3.519, 13.928]]}, "run_times": ["melt and quench of 2 cells with the learned potential PET-MAD, 64 runs (162 atoms): 3,751 to 5,517 s each on 4 vCPUs (AMD EPYC).", "r²SCAN relaxation, 128 runs (162 atoms): 134 to 1,151 s each on 16 vCPUs (AMD EPYC, Intel Xeon).", "HSE06 single point, 4 runs (162 atoms): 426 to 586 s each on 16 vCPUs (AMD EPYC)."]}